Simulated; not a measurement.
{"formula": "Cs4Pu3O10", "space_group": "P-1", "property": "Bader charges", "method": {"name": "r²SCAN+U (U = 1 eV on Pu), with Bader's analysis of the density", "program": "our DFT code", "known_error": "In our tests on over 100 crystals, our DFT code's and VASP's mean charges of an element differed by 0.01 e in the median, and by about 0.3 e at most, in perchlorates, where our DFT code's match a calculation with all the electrons."}, "notes": ["Sites are numbered by element in the order of the structure's list, and are given only where an element's atoms differ by 0.05 e or more.", "A Bader charge is not an oxidation state: in a salt it's usually smaller, and in an alloy it also counts how the atoms share the space.", "Our own script averages the atoms' charges, and gives any maximum of the density on a bond between two like atoms of a non-metal or metalloid to those atoms.", "The values leave out spin–orbit coupling.", "The remaining notes are on the crystal's structure and ground state.", "The crystal's structure is within 0.1 Å of space group Cmce.", "An order of f orbitals can distort a crystal far more here than it really does.", "The ground state's band edges weren't searched for again with spin–orbit coupling, so its gap with that may be too wide. The ground state's two gaps alone don't show whether spin–orbit coupling has inverted the bands.", "With spin–orbit coupling a gap in r²SCAN+U is usually too narrow, unless the bands are inverted, so it needn't be nearer the real one than the gap without.", "r²SCAN+U can choose the wrong magnetic order, or give one to a crystal that really has none."], "caution": "The crystal's structure or ground state is in some doubt; see the notes after the results.", "structure": {"cell": {"a": 6.227, "b": 6.228, "c": 16.605, "alpha": 100.67, "beta": 90.09, "gamma": 90}, "sites": [["Cs", "2i", 0.0003, 0.4321, 0.8638], ["Cs", "2i", 0.0009, 0.2934, 0.5874], ["Cs", "2i", 0.4992, 0.0679, 0.1362], ["Cs", "2i", 0.4998, 0.7935, 0.5874], ["Pu", "1a", 0, 0, 0], ["Pu", "1e", 0.5, 0.5, 0], ["Pu", "2i", 0.0012, 0.8636, 0.7279], ["Pu", "2i", 0.4993, 0.6361, 0.272], ["O", "2i", 0, 0.0752, 0.1532], ["O", "2i", 0.0016, 0.8037, 0.6117], ["O", "2i", 0.2312, 0.9045, 0.2746], ["O", "2i", 0.2331, 0.6275, 0.7242], ["O", "2i", 0.2407, 0.2421, 0.0005], ["O", "2i", 0.2592, 0.7414, 0.9991], ["O", "2i", 0.2671, 0.4043, 0.2746], ["O", "2i", 0.2687, 0.1279, 0.7244], ["O", "2i", 0.4974, 0.5739, 0.153], ["O", "2i", 0.4992, 0.3033, 0.6117]], "relaxed_in": "r²SCAN+U (U = 1 eV on Pu)", "starting_structure": "a guess, made by putting other elements into a known structure and scaling its cell"}, "values": {"mean_charges_e": {"Cs": 0.84, "Pu": 2.58, "O": -1.11}, "charges_of_unlike_sites_e": {"Pu1": 2.42, "Pu2": 2.42, "Pu3": 2.66, "Pu4": 2.66, "O1": -1.06, "O2": -1.02, "O3": -1.12, "O4": -1.12, "O5": -1.23, "O6": -1.23, "O7": -1.12, "O8": -1.12, "O9": -1.06, "O10": -1.02}, "mean_basin_volumes_Å3": {"Cs": 31.4, "Pu": 15.0, "O": 14.6}}, "ground_state": {"method": "r²SCAN+U", "program": "our DFT code", "energy_above_hull_meV_per_atom": 82, "magnetic_order": "ferromagnetic", "kind_of_order_is_decided_in_this_method": false}, "notes_on_the_results": {"notes": ["The remaining notes are on the crystal's structure and ground state.", "The crystal's relaxation began in space group I4/mmm with 17 atoms in the primitive cell, and didn't keep that symmetry.", "The ground state's moments on plutonium are the spins alone, without the orbital moments that spin–orbit coupling brings. The real moments on plutonium, and their order, may be quite different, or they may vanish.", "The magnetic order is undecided, since the lowest states are too close to rank with confidence.", "The gap depends on the order: in r²SCAN+U and on the same k-points, another state, with opposed spins and no net moment, has a gap that is 0.33 eV wider."]}, "run_times": {"this_property": ["Our DFT code, r²SCAN+U single point with Bader charges (34 atoms, 72 k-points, spin-polarised): 6.4 min on 16 vCPUs (Intel Xeon)."]}}